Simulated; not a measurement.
{"formula": "K4La3BiS8", "space_group": "R-3m", "property": "effective masses", "method": {"name": "r²SCAN+rVV10 without spin–orbit coupling or phonons, as the bare bands' conductivity masses, averaged over each edge's carriers at 300 K", "program": "The DFT code and BoltzTraP2 26.3.1", "known_error": "Without spin–orbit coupling, masses in compounds of Tl, Pb, Bi, Po or At can be far off, and in our tests on two lead chalcogenides were about four times the measured ones or more."}, "notes": ["A carrier's mass is the harmonic mean over directions.", "The distance to the next band is the least at one k-point, among the states within 0.1 eV of the edge.", "Spin–orbit coupling on its heavy atoms can change the masses markedly.", "Values are capped at 50 mₑ. A heavier mass is only rough, and the interpolation's noise can make it far too light.", "The calculated cell is nearly 4 copies of a smaller one. That folds the bands, so the next band can be the same one, brought from another wavevector.", "The remaining notes are on the crystal's structure and ground state.", "Without spin–orbit coupling, the gap in r²SCAN+rVV10 of a compound of Pb, Bi or Po can be far wider than the real one, as it is in PbTe and Bi₂Te₃.", "With spin–orbit coupling a gap in r²SCAN+rVV10 is usually too narrow, so it needn't be nearer the real one than the gap without."], "structure": {"cell": {"a": 8.464, "c": 21.81}, "sites": [["K", "3a", 0, 0, 0], ["K", "9e", 0.5, 0, 0], ["La", "9d", 0.5, 0, 0.5], ["Bi", "3b", 0, 0, 0.5], ["S", "6c", 0, 0, 0.2376], ["S", "18h", 0.1646, 0.8354, 0.5709]], "relaxed_in": "r²SCAN+rVV10", "starting_structure": "a calculated one from the Alexandria database"}, "values": {"electron_mass_mₑ": 0.84, "electron_masses_by_direction_mₑ": {"in the ab plane": 0.88, "along c": 0.79}, "electron_density_of_states_mass_mₑ": 1.4, "effective_density_of_conduction_states_at_300_K_per_cm3": 4.1e+19, "distance_to_the_next_conduction_band_eV": 0.0, "hole_mass_mₑ": 2.1, "hole_masses_by_direction_mₑ": {"in the ab plane": 1.4, "along c": "over 50"}, "hole_density_of_states_mass_mₑ": 8.1, "effective_density_of_valence_states_at_300_K_per_cm3": 5.8e+20, "distance_to_the_next_valence_band_eV": 0.24}, "ground_state": {"method": "r²SCAN+rVV10", "program": "dft", "energy_above_hull_meV_per_atom": 0, "magnetic_order": "none"}, "notes_on_the_results": {"notes": ["Two bands meet at the conduction bottom, to within 5 meV.", "Holes: 1.44 mₑ in the ab plane and 270 along c, with a harmonic mean of 2.15. Their density-of-states mass, with all bands and valleys, is 8.12 mₑ. At the edge's own wavevector, the next band lies 0.36 eV lower. Among the states within 0.1 eV of the edge, that vertical distance falls to about 0.24 eV."]}, "run_times": {"this_property": ["r²SCAN+rVV10 single point with band energies, 5 runs (16 atoms, 3×3×3 k-mesh): from 7 s (bands at 19 k-points) to 51 s (bands at 320 k-points) on 16 vCPUs, summing to 2.2 min.", "r²SCAN+rVV10 single point with band energies (16 atoms, 3×3×3 k-mesh, bands at 1 k-point): 11 s on 4 vCPUs (Intel Xeon).", "BoltzTraP2, band interpolation and Boltzmann transport (16 atoms, 10 bands, 370 irreducible k-points): 4 s on 4 vCPUs (AMD EPYC).", "Together these used 36 vCPU-minutes."]}}